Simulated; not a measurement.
{"formula": "Sn6SiO8", "space_group": "P6_3mc", "property": "pair of antisites", "of": {"defect": "Si and Sn on each other's sites", "charge": 0}, "method": {"name": "r²SCAN supercell, relaxed in a fixed cell", "program": "dft", "known_error": "It wasn't checked against measurement; in seven tests a larger cell changed it by up to 0.34 eV, and may change it by more where the two atoms aren't neighbours or leave their sites."}, "notes": ["Only the neutral defect was calculated, though in a crystal with a gap a charged one may cost less.", "An element's sites are numbered in the order in which the structure lists them.", "The values leave out spin–orbit coupling.", "The remaining notes are on the crystal's structure and ground state.", "The gap in r²SCAN is typically 20 to 30% too narrow, by our tests."], "values": {"energy_to_exchange_two_nearby_atoms_eV": null}, "structure": {"cell": {"a": 7.321, "c": 11.847}, "sites": [["Sn", "6c", 0.1723, 0.8277, 0], ["Sn", "6c", 0.4941, 0.5059, 0.2425], ["Si", "2b", "1/3", "2/3", 0.499], ["O", "2b", "1/3", "2/3", 0.3601], ["O", "2b", "1/3", "2/3", 0.9781], ["O", "6c", 0.1933, 0.8067, 0.1744], ["O", "6c", 0.4559, 0.5441, 0.546]], "relaxed_in": "r²SCAN", "starting_structure": "a measured one from the Crystallography Open Database"}, "ground_state": {"method": "r²SCAN", "program": "dft", "energy_above_hull_meV_per_atom": 45, "magnetic_order": "none"}, "notes_on_the_results": {"notes": ["Its energy isn't settled. The crystal itself has a lower form, into which the defect lets it relax. With both atoms back on their own sites, the supercell of 90 atoms relaxes to 5 meV per atom under the crystal, or 0.49 eV in all. There O has moved furthest, by 0.27 Å, and to within 0.1 Å the space group is P3. In a supercell of 90 atoms that repeats every 11.8 Å, the calculation gave 4.13 eV for the exchange of Si–Sn1 (3.66 Å). The swap is set against the supercell relaxed without it, which lies 0.49 eV under the undistorted crystal. A lone swap's energy in this crystal may be very different, so nothing here counts as a value. A learned potential (PET-OMat) finds the crystal itself ready to distort, as DFT does, so DFT started from the undistorted crystal. Other minima weren't looked for, and one may be lower."]}, "run_times": {"this_property": ["The learned potential PET-OMat, relaxations of a supercell with an antisite pair (90 atoms, 3 defect positions): 58 s on 16 vCPUs (Intel Xeon).", "r²SCAN relaxation in a fixed cell, 4 runs (90 atoms, 2×2×2 k-mesh): from 74 s (9 steps) to 2.0 min (12 steps) on 16 vCPUs (AMD EPYC), summing to 6.7 min.", "r²SCAN single point, 8 runs (90 atoms): from 58 s (2×2×2 k-mesh, spin-polarised) to 2.4 min (3×3×3 k-mesh) on 16 vCPUs (AMD EPYC), summing to 12 min.", "r²SCAN single point, 2 runs (30 atoms): 31 s (24 k-points) and 49 s (81 k-points) on 4 vCPUs (AMD EPYC).", "Together these used 5.3 vCPU-hours.", "Its runs, timed or not, include those on the perfect crystal."]}}